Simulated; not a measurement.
{"property": "formation energy and charge levels of a defect in a 2D semiconductor or insulator", "host": "monolayer PtS₂ (1T)", "formula": "PtS2", "defect": "a vacancy on a site of S beside a vacancy on a site of S across the layer", "symbol": "v_S–v_S(across)", "series": ["Atoms on a site of S, beside a vacancy on a site of S across the layer, in monolayer PtS₂, with what is put in changing", "Monolayers with a vacancy on the site of an anion beside a vacancy on the site of an anion across the layer, with the host changing"], "method": "Plane-wave PAW DFT in our DFT code, on a free-standing monolayer that repeats only in its plane, with no symmetry and no vibrations. r²SCAN+rVV10 made 65 rough relaxations in a cell of 36 sites at one k-point, from different sites, remade bonds, random moves and net spins, and from the lowest neutral shapes among 120 relaxations in the learned potential PET-MAD and in another. r²SCAN+rVV10 relaxed the lowest few at each charge in the main cell of 75 sites at Γ, and HSE06, which has no dispersion here, relaxed the lowest few of those, and each charge's shape at the next. r²SCAN+rVV10 also tried HSE06's lowest. rev-vdW-DF2 relaxed only r²SCAN+rVV10's lowest, or failing that HSE06's. Each of these three functionals has its own lattice, which is held. Forces were brought under 0.025 eV/Å. The charges from −2 to +2 were tried. The screened hybrid is a single point on HSE06's structure. It is r²SCAN with a share of exact exchange that follows the sheet's calculated screening, from 7% at short range to 100% at long range. Spin–orbit coupling is only in the values that name it, which are single points with any moment along the normal. Each listed charge's lowest state in the main cell was tested by our DFT code's search for lower electronic states. A charged cell is corrected to a lone defect by our own form of the dielectric-slab correction (after Komsa and others, Phys. Rev. X 4, 031044), with r²SCAN+rVV10's static polarisabilities and the far atoms' potentials.", "lab_check_and_known_error": "This kind missed its lab check for levels, sites and ionisation energies, and passed it for the type of doping. The levels were measured by tunnelling in Mo and W dichalcogenides on substrates, while these sheets are free, and are themselves uncertain by 0.1 to 0.35 eV. With spin–orbit shifts added, HSE06's one-electron levels missed 21 measured depths by 0.30 eV on average (14% of the gap, against a mark of 10%), mostly by being shallower, and ordered 87% of clearly different pairs rightly. Its charge transition levels missed 12 by 0.29 eV (15%), the screened hybrid's by 0.27 (14%), and both ordered only 55% rightly. HSE06 had the measured type of doping in 24 of 26 cases, and the site, shape or spin in 10 of 14, some of them measured on thicker crystals, and two hosts' ionisation energies missed by 3% on average. Before doubtful measurements were set aside those were 25 of 29, 10 of 15 and, for three hosts, 6%. No formation energy was checked against a measurement. In r²SCAN+rVV10, and mostly in Mo and W dichalcogenides, a cell about twice as large moved formation energies and levels by 0.02 eV on average (under 1% of the mean energy or gap), though a shallow carrier's can move by 0.2. In that functional VASP repeated 49 formation energies to 0.02 eV on average (0.7% of their mean size), and 99 levels to under 0.01 eV (0.3% of the gap). In 59 cases from across this kind, a search with three times the starts found an HSE06 state that was over 0.1 eV lower (4% of a typical gap) at 10 of 195 charges, by up to 0.85 eV, though at none in a Mo or W dichalcogenide.", "definitions": "A defect counts as named while its guests stay near their sites and no other atom leaves its own by most of a bond. Other defects of the same atoms, such as swaps, weren't searched in full. Charge transition levels are thermodynamic, between the lowest shapes and spins found at each charge, and include the weakly screened energy of charging a sheet in vacuum. Of the band gaps, only the screened hybrid's and G₀W₀'s have that energy too, so a level just beyond another method's edge (a negative depth) can be inside a free sheet's gap. The screened hybrid's depths can be a few tenths of an eV too large, as its gap is mostly wider than G₀W₀'s and lacks spin–orbit coupling. A substrate or a dielectric would narrow the gap, and make donors and acceptors shallower. A carrier spreads over the cell if its mean weight on the outer half of the atoms is over 60% of that on all. A charge that is only such a carrier isn't counted, and a method that doesn't hold a charge has no value for its levels. A defect that is positive at mid-gap acts as a donor, and one that is negative as an acceptor, while a neutral one may still be a deep trap. There two charges are given where a level lies within 0.1 eV, and a neutral defect's spread carrier counts as given up. The screening length is 2π times the in-plane polarisability. One-electron levels are Kohn–Sham eigenvalues above that method's valence band, aligned by the far atoms with no charge correction. They're among the ten bands on either side of the last filled one, less those that spread over the cell. Without spin or spin–orbit coupling each holds two electrons. HSE06's solid reservoirs have r²SCAN+rVV10's cells, which are scaled to its own minimum unless they hold layers, chains or molecules. In a limit that is rich in one of the host's elements, the monolayer sets the other's, and no further compound is considered. A method in which the monolayer is unstable against its elements has no such limits. Heights count from the bent sheet, and nearest atoms are in Å from the defect's middle, with z along the normal. Moments are Hirshfeld's. A small v is a vacancy.", "notes": ["HSE06 suits metals poorly, so its formation energies that rest on metallic Pt are less sure, though the levels don't rest on that. In HSE06, r²SCAN+rVV10 and rev-vdW-DF2 that metal has a cohesion of about 4.9, 6.1 and 5.9 eV an atom.", "v_S–v_S(across)(+2) fits the model of its charge poorly, so its correction is less sure.", "v_S–v_S(across)(0) has opposed moments in HSE06, which favours them, so it may be a broken-symmetry stand-in for the true spin state. Its largest moment is 0.3 μB there, and 0.0 in r²SCAN+rVV10.", "In HSE06 the level to the charge -2 lies well inside the conduction band, and isn't listed."], "host_values": {"lattice_constants_Å": {"HSE06": [3.525], "r²SCAN+rVV10": [3.524], "rev-vdW-DF2": [3.551]}, "bonds_in_HSE06_Å": {"Pt–S": [2.38]}, "band_gap_eV": {"HSE06": 2.69, "screened hybrid": 3.16, "r²SCAN+rVV10": 2.06, "rev-vdW-DF2": 1.76, "r²SCAN+rVV10 with spin–orbit coupling": 2.02, "G₀W₀ from r²SCAN, on HSE06's structure": 3.03}, "valence_band_from_the_vacuum_eV": {"HSE06": -7.02, "screened hybrid": -7.26, "r²SCAN+rVV10": -6.68, "rev-vdW-DF2": -6.56, "r²SCAN+rVV10 with spin–orbit coupling": -6.6}, "static_screening_length_in_r²SCAN+rVV10_Å": 37.1, "carriers_trapped_by_the_perfect_sheet": {"about": "In the same cells and methods, the sheet with no defect was searched for a pair of holes or of electrons that traps itself, from joined atoms and broken bonds, and in HSE06 for a single carrier, from a few distortions. A positive depth means that they are lower trapped than in the band, and a negative one that the state is metastable. No barrier to trapping was calculated, and none of this was checked against a measurement.", "states": [{"carriers": "an electron", "structure_in_HSE06": "No bond is made or broken. The largest moment is 0.37 μB, on Pt.", "transition": "(0/-1)", "below_the_conduction_band_eV": {"HSE06": -0.29, "screened hybrid": 0.0}}, {"carriers": "a hole", "structure_in_HSE06": "No bond is made or broken. The largest moment is 0.27 μB, on S.", "transition": "(+1/0)", "above_the_valence_band_eV": {"HSE06": -0.38}}]}, "formation_energy_eV_per_formula_unit": {"HSE06": -1.43, "r²SCAN+rVV10": -1.1, "rev-vdW-DF2": -0.99}}, "formation_energy_when_neutral_eV": {"from α-S": {"HSE06": 4.47, "r²SCAN+rVV10": 4.46, "rev-vdW-DF2": 4.05}, "Pt-rich": {"HSE06": 3.03, "r²SCAN+rVV10": 3.35, "rev-vdW-DF2": 3.06}, "S-rich": {"HSE06": 4.47, "r²SCAN+rVV10": 4.46, "rev-vdW-DF2": 4.05}}, "energy_to_part_it_into_its_two_neutral_defects_eV": {"HSE06": -0.44, "r²SCAN+rVV10": -0.42, "rev-vdW-DF2": -0.38}, "charge_with_the_Fermi_level_at_mid_gap": {"HSE06": "0", "screened hybrid": "0", "r²SCAN+rVV10": "0", "rev-vdW-DF2": "0"}, "charges_stable_within_the_gap": {"HSE06": [1, 0, -1], "screened hybrid": [1, 0, -1]}, "charge_transition_levels": [{"transition": "(+2/+1)", "from_the_vacuum_eV": {"HSE06": -7.21, "screened hybrid": -7.3, "r²SCAN+rVV10": -7.31, "rev-vdW-DF2": -7.27, "r²SCAN+rVV10 with spin–orbit coupling": -7.31}, "above_the_valence_band_eV": {"HSE06": -0.2, "screened hybrid": -0.03, "r²SCAN+rVV10": -0.63, "rev-vdW-DF2": -0.7, "r²SCAN+rVV10 with spin–orbit coupling": -0.71}, "below_the_conduction_band_eV": {"HSE06": 2.89, "screened hybrid": 3.19, "r²SCAN+rVV10": 2.69, "rev-vdW-DF2": 2.46, "r²SCAN+rVV10 with spin–orbit coupling": 2.72}, "notes_on_the_results": {"caution": ["In HSE06 the perfect sheet's own level for trapped holes is deeper than this one or within 0.2 eV of it, so in this step the defect holds them little better, if at all."]}}, {"transition": "(+1/0)", "from_the_vacuum_eV": {"HSE06": -6.3, "screened hybrid": -6.35, "r²SCAN+rVV10": -6.38, "rev-vdW-DF2": -6.38, "r²SCAN+rVV10 with spin–orbit coupling": -6.37}, "above_the_valence_band_eV": {"HSE06": 0.71, "screened hybrid": 0.91, "r²SCAN+rVV10": 0.3, "rev-vdW-DF2": 0.18, "r²SCAN+rVV10 with spin–orbit coupling": 0.23}, "below_the_conduction_band_eV": {"HSE06": 1.97, "screened hybrid": 2.25, "r²SCAN+rVV10": 1.76, "rev-vdW-DF2": 1.58, "r²SCAN+rVV10 with spin–orbit coupling": 1.79}}, {"transition": "(0/-1)", "from_the_vacuum_eV": {"HSE06": -5.17, "screened hybrid": -5.15, "r²SCAN+rVV10": -5.03, "rev-vdW-DF2": -5.02, "r²SCAN+rVV10 with spin–orbit coupling": -4.98}, "above_the_valence_band_eV": {"HSE06": 1.85, "screened hybrid": 2.11, "r²SCAN+rVV10": 1.65, "rev-vdW-DF2": 1.54, "r²SCAN+rVV10 with spin–orbit coupling": 1.61}, "below_the_conduction_band_eV": {"HSE06": 0.84, "screened hybrid": 1.05, "r²SCAN+rVV10": 0.41, "rev-vdW-DF2": 0.22, "r²SCAN+rVV10 with spin–orbit coupling": 0.4}}], "agreement_of_the_methods": "HSE06, r²SCAN+rVV10 and rev-vdW-DF2 agree on the sign of the formation energy from the elements, and span 0.42 eV, or 9% of the largest. HSE06, screened hybrid, r²SCAN+rVV10 and rev-vdW-DF2 agree on its charge at mid-gap. From the vacuum, the 4 functionals' (+2/+1) levels span 0.10 eV, or 4% of HSE06's gap. From the vacuum, the 4 functionals' (+1/0) levels span 0.08 eV, or 3% of HSE06's gap. From the vacuum, the 4 functionals' (0/-1) levels span 0.15 eV, or 6% of HSE06's gap.", "states": [{"charge": 2, "method": "HSE06", "net_spin_μB": 0, "structure": "A site of S is empty, and around it Pt–Pt is 3.30 and 3.46 (×2) Å, against 3.53 Å in the perfect sheet. A site of S is empty, and around it Pt–Pt is 3.30 and 3.46 (×2) Å, against 3.53 Å in the perfect sheet. The two sites are 3.19 Å apart.", "one_electron_levels_in_the_gap_eV": {"HSE06": ["0.35: filled, 56% on S, 44% on Pt", "1.11: empty, 63% on S, 37% on Pt", "1.76: empty, 56% on S, 44% on Pt", "2.13: empty, 54% on S, 46% on Pt", "2.27: empty, 52% on S, 48% on Pt", "2.69: empty, 54% on S, 46% on Pt"], "r²SCAN+rVV10 with spin–orbit coupling": ["0.20 (×2): filled", "0.46 (×2): empty", "1.03 (×2): empty", "1.41 (×2): empty", "1.57 (×2): empty", "2.01 (×2): empty"]}, "charge_correction_eV": 3.1, "nearest_atoms": ["Pt -0.82 -1.43 0.00", "Pt 0.83 1.43 0.00", "Pt -2.63 1.52 -0.10", "Pt 2.63 -1.52 0.10", "S -0.86 2.46 -1.25", "S -2.56 -0.49 -1.25", "S 0.86 -2.46 1.26", "S 2.56 0.49 1.26", "S 0.86 3.45 1.14", "S 2.55 2.47 -1.13", "S -2.55 -2.47 1.14", "S -0.86 -3.45 -1.13", "S 2.62 -3.51 -1.19", "S -2.62 3.51 1.19", "S 4.35 -0.51 -1.19", "S -4.35 0.51 1.19"], "next_states_found": [{"higher_by_eV": {"HSE06": 0.18}, "net_spin_μB": 2, "structure": "A site of S is empty, and around it Pt–Pt is 3.42 and 3.46 (×2) Å, against 3.53 Å in the perfect sheet. A site of S is empty, and around it Pt–Pt is 3.42 and 3.46 (×2) Å, against 3.53 Å in the perfect sheet. The two sites are 3.19 Å apart."}]}, {"charge": 1, "method": "HSE06", "net_spin_μB": 1, "structure": "A site of S is empty, and around it Pt–Pt is 3.22 and 3.41 (×2) Å, against 3.53 Å in the perfect sheet. A site of S is empty, and around it Pt–Pt is 3.22 and 3.41 (×2) Å, against 3.53 Å in the perfect sheet. The two sites are 3.19 Å apart.", "largest_moments_μB": ["Pt 0.11", "Pt 0.11", "S 0.09", "S 0.09", "S 0.09", "S 0.09", "S 0.06"], "one_electron_levels_in_the_gap_eV": {"HSE06": ["0.39: up, filled, 54% on S, 46% on Pt", "0.77: up, filled, 64% on S, 36% on Pt", "1.61: up, empty, 54% on S, 46% on Pt", "2.11: up, empty, 53% on S, 47% on Pt", "2.28: up, empty, 52% on S, 48% on Pt", "0.54: down, filled, 53% on S, 47% on Pt", "1.29: down, empty, 61% on S, 39% on Pt", "2.04: down, empty, 55% on S, 45% on Pt", "2.33: down, empty, 54% on S, 46% on Pt", "2.41: down, empty, 53% on S, 47% on Pt"], "r²SCAN+rVV10 with spin–orbit coupling": ["0.25: filled", "0.34: filled", "0.42: filled", "0.64: empty", "1.05: empty", "1.30: empty", "1.46: empty", "1.57: empty", "1.61: empty", "1.68: empty"]}, "charge_correction_eV": 0.77, "nearest_atoms": ["Pt -0.80 -1.39 0.00", "Pt 0.80 1.39 0.00", "Pt -2.60 1.50 -0.09", "Pt 2.60 -1.50 0.09", "S -0.86 2.45 -1.27", "S 0.86 -2.45 1.27", "S -2.55 -0.49 -1.27", "S 2.55 0.49 1.27", "S 0.85 3.44 1.15", "S 2.56 2.46 -1.15", "S -2.56 -2.46 1.15", "S -0.85 -3.44 -1.15", "S -2.61 3.51 1.19", "S 2.61 -3.51 -1.19", "S 4.34 -0.50 -1.19", "S -4.34 0.50 1.19"], "next_states_found": [{"higher_by_eV": {"HSE06": 0.27}, "net_spin_μB": 3, "structure": "A site of S is empty, and around it Pt–Pt is 3.44 and 3.48 (×2) Å, against 3.53 Å in the perfect sheet. A site of S is empty, and around it Pt–Pt is 3.44 and 3.48 (×2) Å, against 3.53 Å in the perfect sheet. The two sites are 3.19 Å apart."}]}, {"charge": 0, "method": "HSE06", "net_spin_μB": 0, "structure": "A site of S is empty, and around it Pt–Pt is 3.18 and 3.39 (×2) Å, against 3.53 Å in the perfect sheet. A site of S is empty, and around it Pt–Pt is 3.18 and 3.39 (×2) Å, against 3.53 Å in the perfect sheet. The two sites are 3.19 Å apart.", "largest_moments_μB": ["Pt 0.30", "Pt -0.30", "S -0.16", "S -0.16", "S 0.16", "S 0.16"], "one_electron_levels_in_the_gap_eV": {"HSE06": ["0.05 (×2): up, filled, 73% on S, 27% on Pt", "0.62: up, filled, 52% on S, 48% on Pt", "0.81: up, filled, 63% on S, 37% on Pt", "1.88: up, empty, 53% on S, 47% on Pt", "2.42 (×2): up, empty, 52% on S, 48% on Pt", "0.05 (×2): down, filled, 73% on S, 27% on Pt", "0.62: down, filled, 52% on S, 48% on Pt", "0.81: down, filled, 63% on S, 37% on Pt", "1.88: down, empty, 53% on S, 47% on Pt", "2.42 (×2): down, empty, 52% on S, 48% on Pt"], "r²SCAN+rVV10 with spin–orbit coupling": ["0.08 (×2): filled", "0.42 (×2): filled", "0.60 (×2): filled", "1.33 (×2): empty", "1.62 (×2): empty", "1.73 (×2): empty"]}, "nearest_atoms": ["Pt -0.79 -1.38 0.00", "Pt 0.79 1.38 0.00", "Pt -2.59 1.50 -0.07", "Pt 2.59 -1.50 0.07", "S -0.85 2.45 -1.25", "S -2.55 -0.49 -1.26", "S 0.85 -2.46 1.26", "S 2.55 0.49 1.26", "S 0.85 3.48 1.18", "S 2.58 2.47 -1.18", "S -2.58 -2.47 1.18", "S -0.85 -3.48 -1.18", "S -2.60 3.51 1.20", "S 2.60 -3.51 -1.20", "S 4.34 -0.50 -1.20", "S -4.34 0.50 1.20"], "next_states_found": [{"higher_by_eV": {"HSE06": 0.17}, "net_spin_μB": 2, "structure": "A site of S is empty, and around it Pt–Pt is 3.28 and 3.43 (×2) Å, against 3.53 Å in the perfect sheet. A site of S is empty, and around it Pt–Pt is 3.28 and 3.42 (×2) Å, against 3.53 Å in the perfect sheet. The two sites are 3.19 Å apart."}]}, {"charge": -1, "method": "HSE06", "net_spin_μB": 1, "structure": "A site of S is empty, and around it Pt–Pt is 3.29 and 3.41 (×2) Å, against 3.53 Å in the perfect sheet. A site of S is empty, and around it Pt–Pt is 3.29 and 3.41 (×2) Å, against 3.53 Å in the perfect sheet. The two sites are 3.19 Å apart.", "largest_moments_μB": ["Pt 0.47", "Pt 0.47", "Pt -0.21", "Pt -0.21", "S 0.21", "S 0.21", "S 0.21"], "one_electron_levels_in_the_gap_eV": {"HSE06": ["0.15 (×2): up, filled, 71% on S, 29% on Pt", "0.67: up, filled, 66% on S, 34% on Pt", "0.78: up, filled, 50% on Pt, 50% on S", "1.02: up, filled, 57% on S, 43% on Pt", "2.41: up, empty, 52% on S, 48% on Pt", "2.60: up, empty, 54% on S, 46% on Pt", "0.01: down, filled, 71% on S, 29% on Pt", "0.12: down, filled, 73% on S, 27% on Pt", "0.19: down, filled, 69% on S, 31% on Pt", "0.73: down, filled, 53% on S, 47% on Pt", "1.08: down, filled, 59% on S, 41% on Pt", "2.44 (×2): down, empty, 51% on S, 49% on Pt", "2.48: down, empty, 51% on Pt, 49% on S"], "r²SCAN+rVV10 with spin–orbit coupling": ["0.09 (×2): filled", "0.23 (×2): filled", "0.58: filled", "0.62 (×2): filled", "0.85: filled", "1.14: filled", "1.69: empty", "1.73: empty", "1.78: empty", "1.85 (×2): empty"]}, "charge_correction_eV": 0.79, "nearest_atoms": ["Pt -0.82 -1.42 0.00", "Pt 0.82 1.42 0.00", "Pt -2.58 1.49 -0.06", "Pt 2.58 -1.49 0.06", "S -0.85 2.46 -1.23", "S 0.85 -2.46 1.23", "S 2.56 0.50 1.23", "S -2.56 -0.50 -1.23", "S -2.61 3.52 1.20", "S 2.61 -3.52 -1.20", "S 4.35 -0.50 -1.20", "S -4.35 0.50 1.20", "S -0.85 -3.53 -1.21", "S 0.85 3.53 1.21", "S 2.63 2.51 -1.21", "S -2.63 -2.51 1.21"]}], "run_times": ["r²SCAN+rVV10 single point in our DFT code (36 atoms): 13 s on 4 vCPUs (AMD EPYC).", "r²SCAN+rVV10 rough relaxations of the search, up to eight in turn, in our DFT code, 18 runs (34 atoms): 18 to 742 s each on 4 vCPUs (AMD EPYC, Intel Xeon).", "relaxations with a learned potential, and not DFT (34 atoms): 9 s on one shared H100.", "relaxations with the learned potential PET-MAD, and not DFT (34 atoms): 61 s on 16 vCPUs (Intel Xeon).", "r²SCAN+rVV10 single point in our DFT code, 7 runs (73 to 75 atoms): 21 to 69 s each on 16 vCPUs (AMD EPYC, Intel Xeon).", "r²SCAN+rVV10 relaxation in our DFT code, 12 runs (73 atoms): 37 to 246 s each on 16 vCPUs (AMD EPYC, Intel Xeon).", "HSE06 single point in our DFT code (75 atoms): 12 s on one H200.", "HSE06 relaxation in our DFT code, 15 runs (73 atoms): 9 to 27 s each on one H200.", "HSE06 search for a lower electronic state in our DFT code, 5 runs (73 atoms): 18 to 26 s each on one H200.", "r²SCAN+rVV10 search for a lower electronic state in our DFT code, 6 runs (73 atoms): 98 to 248 s each on 16 vCPUs (AMD EPYC, Intel Xeon).", "screened hybrid single point in our DFT code (75 atoms): 20 s on one H200.", "screened hybrid single point with a search for a lower electronic state in our DFT code, 5 runs (73 atoms): 30 to 67 s each on one H200.", "rev-vdW-DF2 single point in our DFT code (75 atoms): 12 s on 16 vCPUs (AMD EPYC).", "rev-vdW-DF2 relaxation with a search for a lower electronic state in our DFT code, 5 runs (73 atoms): 37 to 124 s each on 16 vCPUs (AMD EPYC, Intel Xeon).", "r²SCAN+rVV10 spin–orbit single point in our DFT code (75 atoms): 12 s on one H200.", "r²SCAN+rVV10 spin–orbit single point with a search for a lower electronic state in our DFT code, 5 runs (73 atoms): 13 to 27 s each on one H200.", "HSE06 search for a lower electronic state in our DFT code (73 atoms): 709 s on 16 vCPUs (Intel Xeon)."]}